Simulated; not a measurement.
{"formula": "Sr4Pt3Ge", "space_group": "Pmm2", "property": "orbital make-up of the electronic states", "method": {"name": "r²SCAN, with Löwdin's projections of the states", "program": "our DFT code", "known_error": "In our tests on 61 crystals, our DFT code and VASP agreed within 0.05 eV on a centre and 1 point on a share nine times in ten, but another choice of orbitals often changes a share by 10 to 60% of itself, and typically moves a centre by 0.1 eV, or by 0.3 for an early metal's d and 0.7 for a metal's p."}, "notes": ["Our DFT code projects the states on free atoms' orbitals, made orthogonal by Löwdin's method, and our own script averages over energy, so counts and shares are approximate.", "A shell's centre is the mean energy of the middle 80% of its filled states, over all its element's atoms, and its marks are the means around their 10% and 90% points. Its count includes its share of the bonds, so a formally empty shell has one too.", "Energies are from the Fermi level, and states are counted down to −12 eV, or −17 for Ge 4s and Ge 4p. A shell may have gaps between its marks, so its centre is a mean and needn't be a level. Weight in a distant band can pull a mark far out, and the centre too.", "Densities of states are of both spins, and are converged to about 5%, except beside narrow peaks and in dips. Those at the Fermi level are averaged over about 0.1 eV, so beside a steep edge they take in its tail.", "The rest of the states lies in shells that aren't named, such as most elements' outer s, or in no orbital, as between the atoms. Most metals' empty p shells aren't projected on, so their neighbours' counts and shares take in part of that weight.", "The empty d shell of Sr is projected on for the shares, and not for the counts.", "The d shell of Sr is wide enough to take in part of the neighbours' states, so its weight at the Fermi level can be too high.", "These states are calculated without spin–orbit coupling, which would split Pt 5d."], "values": {"filled_shells": {"Pt 5d": {"electrons_per_atom": 9.4, "centre_eV": -2.7, "lower_mark_eV": -3.8, "upper_mark_eV": -1.2}, "Ge 4s": {"electrons_per_atom": 1.7, "centre_eV": -8.44, "lower_mark_eV": -9.3, "upper_mark_eV": -3.3}, "Ge 4p": {"electrons_per_atom": 3.6, "centre_eV": -2.21, "lower_mark_eV": -4.6, "upper_mark_eV": -0.3}}, "states_at_the_fermi_level_per_eV_per_atom": 0.42, "mean_states_per_eV_per_atom_in_ranges_from_the_fermi_level": {"−1.5 to 0 eV": 0.68, "−0.3 to 0 eV": 0.42, "0 to 0.3 eV": 0.44, "0 to 1.5 eV": 0.5}, "shares_at_the_fermi_level_percent": {"Sr 4d": 36, "Ge 4p": 29, "Pt 5d": 16, "the rest": 19}, "states_at_the_fermi_level_per_eV_per_atom_of_its_element": {"Sr 4d": 0.3, "Pt 5d": 0.18, "Ge 4s": 0.012, "Ge 4p": 0.96}}, "structure": {"cell": {"a": 4.464, "b": 4.487, "c": 11.067}, "sites": [["Sr", "1a", 0, 0, 0], ["Sr", "1b", 0, 0.5, 0.2959], ["Sr", "1c", 0.5, 0, 0.5064], ["Sr", "1d", 0.5, 0.5, 0.779], ["Pt", "1a", 0, 0, 0.7176], ["Pt", "1b", 0, 0.5, 0.5736], ["Pt", "1c", 0.5, 0, 0.1933], ["Ge", "1d", 0.5, 0.5, 0.0986]], "relaxed_in": "r²SCAN", "starting_structure": "a calculated one from the Alexandria database"}, "ground_state": {"method": "r²SCAN", "program": "our DFT code", "energy_above_hull_meV_per_atom": 42, "magnetic_order": "none"}, "notes_on_the_results": {"notes": ["Within 1.5 eV of the Fermi level the density of states, per eV and atom and averaged over about 0.1 eV, is highest (1.18) at the lower end of that range. Within 1.5 eV of the Fermi level it is lowest (0.33) at +0.45 eV."]}, "run_times": {"this_property": ["Our DFT code, r²SCAN single point with density of states, 2 runs (8 atoms, 256 k-points, 1,350-point k-mesh for the density of states): 45 to 55 s each on 16 vCPUs (AMD EPYC).", "Of these, the runs added for the analysis of the shells (methods run: r²SCAN) used 15 vCPU-minutes.", "Of these, the runs added for the analysis of the Fermi level (methods run: r²SCAN) used 12 vCPU-minutes.", "A calculation may also rest on runs that weren't added for it."]}}